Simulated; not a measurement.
{"formula": "SrTe", "space_group": "Fm-3m", "property": "the elastic constants, and the bulk, shear and Young's moduli, in HSE06+D3", "method": {"name": "small strains in HSE06, starting from the crystal as relaxed in HSE06+D3", "program": "dft", "run_in": "HSE06+D3", "as_run": ["The DFT code strained the relaxed crystal in HSE06+D3. Its stresses are corrected for a coarse k-mesh by runs of r²SCAN+rVV10."], "in_general": "The crystal is relaxed in HSE06, with D3 dispersion if its ground state is in HSE06+D3 or has layers, chains or molecules, and strained slightly along each independent direction, in its magnetic order. Each cell's atoms are relaxed on a coarse k-mesh, and r²SCAN's change of stress on a fine one corrects for that, except in magnetic, correlated or nearly gapless insulators. The moduli are Hill's means at 0 K. The DFT code relaxes the crystal and each strained cell's atoms, and gives the stresses. Our own scripts combine them and fit the constants."}, "notes": ["The DFT code strained the relaxed crystal in HSE06+D3. Its stresses are corrected for a coarse k-mesh by runs of r²SCAN+rVV10."], "values": {"bulk_modulus_in_HSE06+D3_in_GPa": 39, "shear_modulus_in_HSE06+D3_in_GPa": 25, "Young's_modulus_in_HSE06+D3_in_GPa": 61}, "structure": {"cell": {"a": 6.563}, "sites": [["Sr", "4a", 0, 0, 0], ["Te", "4b", 0.5, 0.5, 0.5]], "relaxed_in": "HSE06+D3", "starting_structure": "a calculated one from the Materials Project"}, "notes_on_the_results": {"notes": ["Elastic constants in GPa (atoms relaxed under strains of about 1%): C₁₁ = 99.8, C₁₂ = 8.7, C₄₄ = 15.8.", "A polycrystal, by Hill's mean: bulk modulus 39.0 GPa, shear modulus 24.5 GPa, Young's modulus 60.8 GPa, Poisson's ratio 0.24.", "Held at the hybrid's lattice and not its own, and with its atoms relaxed, r²SCAN+rVV10 gives a bulk modulus of 44.4 GPa and a shear modulus of 25.5 GPa."]}, "run_times": {"this_calculation": ["r²SCAN+rVV10 relaxation in a fixed cell for the elastic constants, 3 runs (2 atoms, 7×7×7 k-mesh, 1 step): 5 to 8 s each on 4 vCPUs, summing to 21 s.", "HSE06+D3 relaxation in a fixed cell for the elastic constants, 2 runs (2 atoms, 4×4×4 k-mesh, 1 step): 3 to 4 s each on 16 vCPUs (AMD EPYC).", "r²SCAN+rVV10 single point for the elastic constants, 4 runs (2 atoms): from 3 s (4×4×4 k-mesh) to 5 s (7×7×7 k-mesh) on 4 vCPUs, summing to 16 s.", "Together these used 4.3 vCPU-minutes."]}}